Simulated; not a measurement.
{"formula": "Sr2Ir", "space_group": "Fm-3m", "property": "Bader charges", "method": {"name": "r²SCAN, with Bader's analysis of the density", "program": "our DFT code", "known_error": "In our tests on over 100 crystals, our DFT code's and VASP's mean charges of an element differed by 0.01 e in the median, and by about 0.3 e at most, in perchlorates, where our DFT code's match a calculation with all the electrons."}, "notes": ["A Bader charge is not an oxidation state: in a salt it's usually smaller, and in an alloy it also counts how the atoms share the space.", "Our own script averages the atoms' charges, and gives any maximum of the density on a bond between two like atoms of a non-metal or metalloid to those atoms.", "Electrons between the atoms, as in an electride, count as an atom's unless the density has a maximum there.", "The values leave out spin–orbit coupling."], "values": {"mean_charges_e": {"Sr": 1.18, "Ir": -2.36}, "mean_basin_volumes_Å3": {"Sr": 22.4, "Ir": 48.9}}, "structure": {"cell": {"a": 7.212}, "sites": [["Sr", "8c", 0.25, 0.25, 0.25], ["Ir", "4a", 0, 0, 0]], "relaxed_in": "r²SCAN", "starting_structure": "a calculated one from the Materials Project"}, "ground_state": {"method": "r²SCAN", "program": "our DFT code", "energy_above_hull_meV_per_atom": 156, "magnetic_order": "none"}, "run_times": {"this_property": ["Our DFT code, r²SCAN single point with Bader charges (3 atoms, 13×13×13 k-mesh): 7 s on 4 vCPUs (AMD EPYC)."]}}